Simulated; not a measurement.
{"material": "amorphous Al₂Hf₂O₇ on monolayer WSe₂", "family": "amorphous insulators on monolayer channels", "design": {"channel": "WSe2", "host": "Hf", "guest": "Al", "share": 0.5, "nitrogen": 0}, "what": "one cell of amorphous Al₂Hf₂O₇", "formula": "Al20Hf20O70", "method": "Quenched from the melt with the learned potential PET-MAD, which also gave the vibrations, and relaxed with its cell in r²SCAN (our DFT code). The gap with vibrations is from one snapshot, so its difference from the gap at rest is noisy. A gap is at Γ. It passes over one filled level for every 20 anions, and up to as many empty ones that are spread over fewer than ten atoms. The optical permittivity is from r²SCAN in VASP.", "check_against_measurements": {"summary": "This method failed its check, against 20 barriers for holes by photoemission on MoS₂ and WS₂ of one or more layers. A change of insulator was 1.31 eV off (root mean square), where 0.5 was allowed and predicting no change gives 1.28. The values were 1.0 eV off, and the worst, one each of TiO₂ and ZnO, 2.5 eV. Three changes of channel on silica were 0.95 eV off, against 0.57. Six conduction edges by internal photoemission were from 0.4 eV too low to 1.4 eV too high. These figures are from before hydrogen was tethered to the anions in the melt. The channel's gap, which the barrier for electrons subtracts, is unchecked, as are the density, the permittivity and the bonds.", "properties": {}}, "caveats": ["By our own rule, a cell is partly crystallised if its cations' strongest Bragg peak is over half a perfect crystal's. Glassy ones have 0.15 to 0.4 of it, and some lie between.", "The hybrid's gaps of these glasses can miss those of real films by about 2 eV either way. Silica's is 9.9 eV against a measured 8.9 (Afanas'ev and Stesmans, 2000)."], "quench_ps": 14.7, "partly_crystallised": false, "density_g_cm3": 6.527, "optical_permittivity_zz": 3.569, "gap_ev": {"r2scan": 4.743, "hse06": 5.82, "dielectric_dependent_pbe0": 6.867, "dielectric_dependent_pbe0_with_vibrations": 6.683}, "cations": {"Al": {"anions_around": 4.35, "median_bond_angstrom": 1.793}, "Hf": {"anions_around": 6.65, "median_bond_angstrom": 2.139}}, "largest_force_left_ev_angstrom": 0.046, "structure_from_learned_potential": {"lattice_angstrom": [[10.991, 0.0, 0.0], [0.0, 10.991, 0.0], [0.0, 0.0, 10.991]], "sites_fractional": [["Al", 0.1361, 0.9908, 0.7273], ["O", 0.4941, 0.3355, 0.2952], ["O", 0.287, 0.9696, 0.6879], ["Hf", 0.5353, 0.3613, 0.4867], ["O", 0.6627, 0.0729, 0.968], ["Hf", 0.7334, 0.8661, 0.3512], ["O", 0.0309, 0.0569, 0.626], ["O", 0.261, 0.7887, 0.5281], ["Hf", 0.2431, 0.7274, 0.7659], ["O", 0.7484, 0.6722, 0.0808], ["O", 0.2175, 0.6919, 0.1315], ["O", 0.0999, 0.6624, 0.3728], ["O", 0.3886, 0.2278, 0.4789], ["Hf", 0.0026, 0.499, 0.6686], ["O", 0.0491, 0.3471, 0.5708], ["Al", 0.6204, 0.0168, 0.1049], ["O", 0.8687, 0.2229, 0.3586], ["Hf", 0.5531, 0.3719, 0.8555], ["O", 0.4819, 0.7143, 0.1517], ["O", 0.4468, 0.0133, 0.5164], ["Hf", 0.1312, 0.5354, 0.2377], ["O", 0.6469, 0.2325, 0.763], ["O", 0.6827, 0.4658, 0.7671], ["Hf", 0.7399, 0.6136, 0.8694], ["O", 0.3769, 0.6299, 0.6753], ["Al", 0.7872, 0.1655, 0.475], ["O", 0.8058, 0.001, 0.4655], ["Al", 0.6136, 0.0861, 0.8218], ["O", 0.0165, 0.7512, 0.9664], ["Hf", 0.381, 0.118, 0.6559], ["O", 0.087, 0.8376, 0.7449], ["O", 0.8911, 0.8759, 0.263], ["Hf", 0.2215, 0.4156, 0.9409], ["Al", 0.1097, 0.7314, 0.5166], ["Hf", 0.2012, 0.2926, 0.4859], ["O", 0.2362, 0.2444, 0.9874], ["Al", 0.0212, 0.5892, 0.9452], ["Al", 0.3639, 0.4681, 0.6855], ["O", 0.9347, 0.6255, 0.7974], ["O", 0.4359, 0.7764, 0.3799], ["O", 0.4621, 0.9736, 0.1031], ["O", 0.8892, 0.5742, 0.5546], ["Al", 0.9454, 0.2816, 0.2408], ["O", 0.208, 0.3705, 0.3049], ["O", 0.9745, 0.4451, 0.2756], ["Hf", 0.6352, 0.3124, 0.1396], ["Al", 0.3584, 0.8966, 0.4587], ["O", 0.0933, 0.4883, 0.0571], ["O", 0.6462, 0.4936, 0.1878], ["O", 0.9678, 0.6778, 0.1851], ["Al", 0.701, 0.8472, 0.6688], ["Al", 0.93, 0.9546, 0.5589], ["O", 0.1539, 0.1374, 0.4073], ["Al", 0.3473, 0.3457, 0.222], ["O", 0.6244, 0.194, 0.4574], ["O", 0.3736, 0.4401, 0.8433], ["Al", 0.7536, 0.33, 0.6836], ["O", 0.0493, 0.1785, 0.1633], ["O", 0.4852, 0.2836, 0.0298], ["O", 0.537, 0.5517, 0.4753], ["O", 0.3056, 0.4545, 0.5341], ["Hf", 0.864, 0.8322, 0.0752], ["Hf", 0.8318, 0.5486, 0.2048], ["O", 0.955, 0.2283, 0.9303], ["O", 0.48, 0.3575, 0.6652], ["O", 0.8024, 0.7977, 0.8963], ["O", 0.6177, 0.1446, 0.2072], ["O", 0.102, 0.0913, 0.843], ["Hf", 0.1814, 0.0693, 0.2482], ["Al", 0.8574, 0.3484, 0.9673], ["O", 0.3426, 0.1797, 0.2083], ["O", 0.9875, 0.9647, 0.0295], ["O", 0.2273, 0.2119, 0.6558], ["O", 0.1743, 0.5991, 0.8696], ["O", 0.7055, 0.8919, 0.1466], ["Hf", 0.7172, 0.6069, 0.5276], ["O", 0.2777, 0.8246, 0.9128], ["Al", 0.0199, 0.7926, 0.3065], ["Al", 0.4575, 0.8673, 0.2365], ["O", 0.8625, 0.8713, 0.6791], ["Al", 0.9384, 0.7926, 0.803], ["O", 0.127, 0.8923, 0.2348], ["Al", 0.3534, 0.6197, 0.1629], ["O", 0.8891, 0.3734, 0.765], ["O", 0.6969, 0.3385, 0.9677], ["O", 0.6175, 0.967, 0.7214], ["O", 0.2142, 0.0286, 0.0564], ["Hf", 0.1581, 0.8471, 0.0451], ["O", 0.8307, 0.3349, 0.1381], ["O", 0.6825, 0.7957, 0.5133], ["Hf", 0.3728, 0.6289, 0.4739], ["O", 0.5741, 0.9506, 0.3189], ["O", 0.5776, 0.5631, 0.9492], ["O", 0.445, 0.1244, 0.8355], ["O", 0.3413, 0.9718, 0.3136], ["Hf", 0.3736, 0.1282, 0.0128], ["O", 0.6899, 0.6883, 0.7062], ["O", 0.317, 0.5744, 0.3116], ["Al", 0.0564, 0.1172, 0.0008], ["O", 0.1294, 0.6267, 0.632], ["O", 0.8758, 0.5116, 0.9823], ["Al", 0.5997, 0.6191, 0.0965], ["O", 0.7053, 0.4058, 0.5415], ["O", 0.7631, 0.6569, 0.3436], ["O", 0.1137, 0.384, 0.7966], ["Hf", 0.0151, 0.2262, 0.7315], ["O", 0.0102, 0.8457, 0.4706], ["O", 0.3331, 0.4671, 0.1099], ["Hf", 0.4861, 0.1191, 0.3506], ["O", 0.8419, 0.2035, 0.6228]]}, "structure_after_r2scan": {"lattice_angstrom": [[11.283, 0.012, -0.006], [0.012, 10.79, 0.013], [-0.006, 0.013, 10.928]], "sites_fractional": [["Al", 0.1373, 0.9956, 0.7243], ["O", 0.4933, 0.3374, 0.2985], ["O", 0.2844, 0.9529, 0.6969], ["Hf", 0.5388, 0.3597, 0.4895], ["O", 0.6688, 0.0754, 0.9667], ["Hf", 0.7333, 0.8666, 0.3492], ["O", 0.0311, 0.0603, 0.624], ["O", 0.2571, 0.7865, 0.5147], ["Hf", 0.2409, 0.7367, 0.7647], ["O", 0.7448, 0.6729, 0.0757], ["O", 0.2175, 0.6904, 0.1379], ["O", 0.0935, 0.6595, 0.3666], ["O", 0.3969, 0.2258, 0.4862], ["Hf", 0.003, 0.4995, 0.6685], ["O", 0.0549, 0.3401, 0.5774], ["Al", 0.6217, 0.0171, 0.102], ["O", 0.8704, 0.2216, 0.3622], ["Hf", 0.5535, 0.3854, 0.8536], ["O", 0.479, 0.7112, 0.147], ["O", 0.4393, 0.0016, 0.5113], ["Hf", 0.1319, 0.5283, 0.2391], ["O", 0.6412, 0.2374, 0.7617], ["O", 0.6878, 0.473, 0.7626], ["Hf", 0.7446, 0.618, 0.8713], ["O", 0.3725, 0.6373, 0.6741], ["Al", 0.7843, 0.1664, 0.4765], ["O", 0.8058, 0.0004, 0.4684], ["Al", 0.6124, 0.0892, 0.8229], ["O", 0.017, 0.7523, 0.9669], ["Hf", 0.3856, 0.098, 0.6595], ["O", 0.0842, 0.8412, 0.7461], ["O", 0.8888, 0.8835, 0.2657], ["Hf", 0.2202, 0.4177, 0.9392], ["Al", 0.1109, 0.7291, 0.5099], ["Hf", 0.2079, 0.2855, 0.4979], ["O", 0.2376, 0.2433, 0.9841], ["Al", 0.0227, 0.5888, 0.9441], ["Al", 0.3632, 0.4736, 0.6881], ["O", 0.9346, 0.6259, 0.7974], ["O", 0.4344, 0.7713, 0.3721], ["O", 0.468, 0.9745, 0.0972], ["O", 0.8847, 0.568, 0.5575], ["Al", 0.941, 0.2795, 0.2401], ["O", 0.2068, 0.364, 0.3111], ["O", 0.9734, 0.4443, 0.2698], ["Hf", 0.635, 0.3128, 0.1333], ["Al", 0.3519, 0.8918, 0.4429], ["O", 0.0955, 0.4893, 0.0577], ["O", 0.6472, 0.4942, 0.1865], ["O", 0.9584, 0.6856, 0.1817], ["Al", 0.7046, 0.8545, 0.6654], ["Al", 0.931, 0.956, 0.5579], ["O", 0.1721, 0.126, 0.4153], ["Al", 0.3474, 0.3508, 0.2325], ["O", 0.625, 0.1886, 0.4562], ["O", 0.3706, 0.4433, 0.8453], ["Al", 0.7522, 0.3321, 0.6866], ["O", 0.0507, 0.1812, 0.1661], ["O", 0.4907, 0.2847, 0.021], ["O", 0.5389, 0.5535, 0.4778], ["O", 0.3026, 0.4536, 0.5393], ["Hf", 0.866, 0.836, 0.0766], ["Hf", 0.8311, 0.5491, 0.2005], ["O", 0.9505, 0.2246, 0.9342], ["O", 0.4858, 0.3758, 0.6671], ["O", 0.8082, 0.8031, 0.8969], ["O", 0.6156, 0.1452, 0.2062], ["O", 0.0987, 0.0918, 0.8438], ["Hf", 0.1839, 0.0727, 0.2478], ["Al", 0.8552, 0.349, 0.9637], ["O", 0.3455, 0.1837, 0.2076], ["O", 0.9901, 0.9668, 0.0332], ["O", 0.2408, 0.1985, 0.6614], ["O", 0.1701, 0.5999, 0.8648], ["O", 0.7078, 0.8928, 0.1467], ["Hf", 0.7165, 0.6061, 0.5323], ["O", 0.2745, 0.8205, 0.9191], ["Al", 0.014, 0.7962, 0.3059], ["Al", 0.4603, 0.8655, 0.2293], ["O", 0.8625, 0.876, 0.6796], ["Al", 0.94, 0.7963, 0.8032], ["O", 0.1228, 0.8953, 0.2381], ["Al", 0.3517, 0.6182, 0.1653], ["O", 0.885, 0.3737, 0.7713], ["O", 0.6984, 0.3473, 0.9634], ["O", 0.6155, 0.9724, 0.7164], ["O", 0.2162, 0.0277, 0.0579], ["Hf", 0.1552, 0.8454, 0.0487], ["O", 0.826, 0.3304, 0.1379], ["O", 0.6833, 0.7968, 0.5129], ["Hf", 0.3766, 0.6273, 0.474], ["O", 0.5731, 0.9468, 0.3167], ["O", 0.5784, 0.5675, 0.9446], ["O", 0.4471, 0.1138, 0.8379], ["O", 0.3429, 0.968, 0.299], ["Hf", 0.3737, 0.1302, 0.0133], ["O", 0.6949, 0.6953, 0.7086], ["O", 0.3185, 0.5643, 0.3138], ["Al", 0.0568, 0.1182, 0.0026], ["O", 0.1261, 0.6269, 0.6293], ["O", 0.8804, 0.5132, 0.9873], ["Al", 0.5994, 0.6203, 0.0941], ["O", 0.7059, 0.4016, 0.5398], ["O", 0.7632, 0.6577, 0.3432], ["O", 0.1058, 0.3799, 0.8025], ["Hf", 0.0044, 0.2244, 0.7375], ["O", 0.0091, 0.8442, 0.4711], ["O", 0.3307, 0.4636, 0.1103], ["Hf", 0.4874, 0.118, 0.35], ["O", 0.8378, 0.2025, 0.6267]]}, "run_times": ["r²SCAN and HSE06 on the channel in our DFT code, 2 runs (3 to 12 atoms): 24 to 45 s each on 16 vCPUs (AMD EPYC, Intel Xeon).", "melt, quench and vibrations of the glass with PET-MAD, 6 runs (110 atoms): 1,183 to 3,055 s each on 4 vCPUs (AMD EPYC, Intel Xeon).", "r²SCAN relaxation of the glass in our DFT code, 6 runs (110 atoms): 103 to 421 s each on 16 vCPUs (AMD EPYC, Intel Xeon).", "levels of the glass in our DFT code, once with HSE06 and twice with dielectric-dependent PBE0, 6 runs (110 atoms): 289 to 497 s each on 16 vCPUs (AMD EPYC).", "melt and quench of the film with PET-MAD, 16 runs (144 atoms): 2,312 to 3,103 s each on 4 vCPUs (AMD EPYC).", "relaxation of the sheet on the film with PET-MAD and D3, 16 runs (180 atoms): 333 to 708 s each on 4 vCPUs (AMD EPYC, Intel Xeon).", "r²SCAN+rVV10 relaxation of the stack in our DFT code, 16 runs (180 atoms): 97 to 566 s each on 16 vCPUs (AMD EPYC, Intel Xeon)."]}